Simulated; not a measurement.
{"material": "RuAl(110) on V-ended VB₂(0001) (aluminium diboride structure)", "family": "metal films on borides", "design": {"metal": "RuAl(110)", "substrate": "VB2(0001):V"}, "interface": "RuAl(110) on V-ended VB₂(0001) (aluminium diboride structure)", "metal_structure": "caesium chloride", "model": "A clean film on a clean face, at 0 K. It is strained to a common cell with at least six of its atoms to a layer, and never to a smaller one or a multiple of that, even where the two lattices match, so it usually meets the face at many different sites. The work of adhesion is the work to part them, or twice the metal's surface energy if that is less. The contact angle follows from it by the Young–Dupré equation.", "method": "r²SCAN+rVV10 with PAW at 450 eV, in the DFT code. The learned potential PET-MAD searched for the face's reconstruction and the film's placing, and DFT relaxed the lowest that it found, with the ceramic's lower half held and the film's outer layers rigid. There is no dipole correction. Each material's crystal and surface energy, and an insulator's band edges, were calculated once beforehand, and aren't among this design's timed runs.", "check_against_measurements": {"summary": "The work of adhesion was compared with published wetting, mostly read at second hand (Samsonov 1973, Passerone 2006 and 2007, and others). Nearly all is of liquid drops, whose works were divided by 0.78, the median ratio of the liquids' measured tensions to the calculated surface energies. On 18 pairs, changes were 1.21 J/m² off, against 1.36 for predicting none. All 18 were calculated to wet fully, though 13 were measured at over 90°, perhaps on oxidised faces. Each value is then twice the metal's surface energy, whatever the substrate. With one disputed pair, Cu on TiB₂, the method is no better than predicting no change. The height is unchecked. Those pairs are all on TiB₂, ZrB₂ and HfB₂, so the other borides are unchecked, as are films of Sb, Bi and compounds.", "properties": {"work of adhesion": {"bar": "missed, with an error in a change of 1.21 J/m² where at most 0.45 was allowed, and 55% of signs right where 80% were needed", "least_change_taken_as_resolved": "1.3 J/m²"}}}, "warnings": ["The film is perfectly ordered, and none of its elements is let gather at a face. Its contact angle is only formal."], "work_of_adhesion_J_per_m2": 5.29, "work_to_part_J_per_m2": 5.29, "work_to_part_before_sides_relax_J_per_m2": 5.65, "work_to_part_by_PET_MAD_J_per_m2": 5.01, "given_back_as_sides_relax_J_per_m2": {"film": 0.22, "ceramic": 0.14}, "contact_angle_degrees": 17, "metal_surface_energy_J_per_m2": 2.7, "ceramic_surface_energy_mean_of_both_faces_J_per_m2": 3.79, "first_layer_above_highest_ceramic_atom_angstrom": 2.16, "first_layer_to_nearest_ceramic_atom": {"Al–B": {"least_angstrom": 3.69, "mean_angstrom": 3.83, "film_atoms": 6, "film_atoms_near_the_least": 6, "near_means_within_angstrom": 0.35}, "Al–V": {"least_angstrom": 2.51, "mean_angstrom": 2.64, "film_atoms": 6, "film_atoms_near_the_least": 6, "near_means_within_angstrom": 0.35}, "Ru–B": {"least_angstrom": 3.51, "mean_angstrom": 3.6, "film_atoms": 6, "film_atoms_near_the_least": 6, "near_means_within_angstrom": 0.35}, "Ru–V": {"least_angstrom": 2.24, "mean_angstrom": 2.39, "film_atoms": 6, "film_atoms_near_the_least": 6, "near_means_within_angstrom": 0.35}}, "in_the_top_angstrom_of_a_cell_of_the_bare_face": "1 V", "area_angstrom2": 77.1, "film_principal_strains": [0.0228, 0.0021], "angle_as_laid_between_film_shortest_in_plane_bond_and_face_shortest_repeat_degrees": 19.1, "k_mesh": [5, 2, 1], "crystals": ["RuAl is indexed in Pm-3m, with a = 2.977 Å, as DFT relaxed it. It started from the Crystallography Open Database's entry 1527371, which PET-MAD relaxed first."], "structure_relaxed_by_PET_MAD": {"cell_angstrom": [[0.0, 5.167, 0.0], [-14.917, 0.0, 0.0], [0.0, 0.0, 27.011]], "elements": ["B", "B", "B", "B", "B", "B", "B", "B", "B", "B", "B", "B", "B", "B", "B", "B", "B", "B", "B", "B", "V", "V", "V", "V", "V", "V", "V", "V", "V", "V", "B", "B", "B", "B", "B", "B", "B", "B", "B", "B", "B", "B", "B", "B", "B", "B", "B", "B", "B", "B", "V", "V", "V", "V", "V", "V", "V", "V", "V", "V", "B", "B", "B", "B", "B", "B", "B", "B", "B", "B", "B", "B", "B", "B", "B", "B", "B", "B", "B", "B", "V", "V", "V", "V", "V", "V", "V", "V", "V", "V", "Al", "Al", "Al", "Al", "Al", "Al", "Ru", "Ru", "Ru", "Ru", "Ru", "Ru", "Al", "Al", "Al", "Al", "Al", "Al", "Ru", "Ru", "Ru", "Ru", "Ru", "Ru", "Al", "Al", "Al", "Al", "Al", "Al", "Ru", "Ru", "Ru", "Ru", "Ru", "Ru", "Al", "Al", "Al", "Al", "Al", "Al", "Ru", "Ru", "Ru", "Ru", "Ru", "Ru"], "positions_angstrom": [[-11.934, 1.723, 5.5], [-13.425, 4.307, 5.5], [-8.95, 1.723, 5.5], [-10.442, 4.307, 5.5], [-5.967, 1.723, 5.5], [-7.458, 4.307, 5.5], [-2.983, 1.723, 5.5], [-4.475, 4.307, 5.5], [0.0, 1.723, 5.5], [-1.492, 4.307, 5.5], [-10.442, 0.862, 5.5], [-11.934, 3.446, 5.5], [-7.458, 0.862, 5.5], [-8.95, 3.446, 5.5], [-4.475, 0.862, 5.5], [-5.967, 3.446, 5.5], [-1.492, 0.862, 5.5], [-2.983, 3.446, 5.5], [-13.425, 0.862, 5.5], [-14.917, 3.446, 5.5], [-11.934, 0.0, 7.028], [-13.426, 2.584, 7.028], [-8.95, 0.0, 7.028], [-10.442, 2.584, 7.028], [-5.967, 0.0, 7.028], [-7.459, 2.584, 7.028], [-2.984, 0.0, 7.028], [-4.475, 2.584, 7.028], [-0.0, 0.0, 7.028], [-1.492, 2.584, 7.028], [-11.934, 1.722, 8.507], [-13.425, 4.306, 8.507], [-8.95, 1.722, 8.507], [-10.442, 4.306, 8.507], [-5.967, 1.722, 8.507], [-7.459, 4.306, 8.507], [-2.983, 1.722, 8.507], [-4.475, 4.306, 8.507], [0.0, 1.722, 8.507], [-1.492, 4.306, 8.507], [-10.442, 0.861, 8.507], [-11.934, 3.445, 8.507], [-7.459, 0.861, 8.507], [-8.95, 3.445, 8.507], [-4.475, 0.861, 8.507], [-5.967, 3.445, 8.507], [-1.492, 0.861, 8.507], [-2.983, 3.445, 8.507], [-13.425, 0.861, 8.507], [-0.0, 3.445, 8.507], [-11.93, 0.005, 10.008], [-13.422, 2.583, 10.003], [-8.947, 0.01, 10.0], [-10.44, 2.592, 10.005], [-5.964, -0.002, 9.998], [-7.459, 2.588, 9.998], [-2.982, -0.009, 10.001], [-4.475, 2.575, 9.999], [-0.001, 0.0, 10.002], [-1.493, 2.578, 10.009], [-11.928, 1.724, 11.562], [-13.43, 4.305, 11.547], [-8.951, 1.752, 11.539], [-10.427, 4.333, 11.549], [-5.968, 1.714, 11.517], [-7.446, 4.323, 11.547], [-2.986, 1.704, 11.592], [-4.478, 4.278, 11.534], [0.004, 1.722, 11.533], [-1.497, 4.298, 11.525], [-10.435, 0.88, 11.594], [-11.926, 3.451, 11.524], [-7.454, 0.879, 11.52], [-8.943, 3.478, 11.544], [-4.472, 0.838, 11.53], [-5.974, 3.437, 11.545], [-1.496, 0.856, 11.547], [-2.991, 3.418, 11.546], [-13.424, 0.863, 11.538], [0.005, 3.446, 11.554], [-11.974, 5.119, 12.946], [-13.397, 2.571, 12.988], [-8.876, 5.229, 12.99], [-10.458, 2.665, 12.978], [-5.921, 5.176, 12.961], [-7.477, 2.582, 12.972], [-2.974, 5.088, 12.969], [-4.536, 2.537, 12.984], [-0.025, 5.194, 12.963], [-1.451, 2.603, 12.958], [-6.722, 3.959, 15.272], [-4.243, 5.828, 15.262], [-9.178, 7.255, 15.284], [-14.164, 3.957, 15.258], [-11.695, 5.695, 15.416], [-16.658, 7.436, 15.449], [-6.712, 6.545, 15.004], [-4.111, 3.28, 15.096], [-9.34, 4.638, 15.118], [-14.179, 6.538, 15.03], [-11.724, 3.06, 15.055], [-16.616, 4.893, 15.026], [-7.946, 5.665, 17.289], [-5.482, 7.429, 17.283], [-10.485, 3.918, 17.355], [-15.417, 5.698, 17.32], [-12.931, 7.406, 17.313], [-17.869, 4.012, 17.348], [-5.469, 4.839, 17.295], [-17.924, 6.574, 17.326], [-7.959, 3.088, 17.294], [-12.957, 4.824, 17.336], [-10.427, 6.523, 17.33], [-15.384, 3.118, 17.339], [-6.713, 3.962, 19.406], [-4.227, 5.685, 19.406], [-9.199, 7.407, 19.406], [-14.172, 3.962, 19.406], [-11.685, 5.685, 19.406], [-16.658, 7.407, 19.406], [-6.713, 6.546, 19.406], [-4.227, 3.101, 19.406], [-9.199, 4.824, 19.406], [-14.172, 6.546, 19.406], [-11.685, 3.101, 19.406], [-16.658, 4.824, 19.406], [-7.956, 5.685, 21.511], [-5.47, 7.407, 21.511], [-10.442, 3.962, 21.511], [-15.415, 5.685, 21.511], [-12.928, 7.407, 21.511], [-17.901, 3.962, 21.511], [-5.47, 4.824, 21.511], [-17.901, 6.546, 21.511], [-7.956, 3.101, 21.511], [-12.928, 4.824, 21.511], [-10.442, 6.546, 21.511], [-15.415, 3.101, 21.511]]}, "structure_relaxed_by_DFT": {"cell_angstrom": [[0.0, 5.167, 0.0], [-14.917, 0.0, 0.0], [0.0, 0.0, 27.011]], "elements": ["B", "B", "B", "B", "B", "B", "B", "B", "B", "B", "B", "B", "B", "B", "B", "B", "B", "B", "B", "B", "V", "V", "V", "V", "V", "V", "V", "V", "V", "V", "B", "B", "B", "B", "B", "B", "B", "B", "B", "B", "B", "B", "B", "B", "B", "B", "B", "B", "B", "B", "V", "V", "V", "V", "V", "V", "V", "V", "V", "V", "B", "B", "B", "B", "B", "B", "B", "B", "B", "B", "B", "B", "B", "B", "B", "B", "B", "B", "B", "B", "V", "V", "V", "V", "V", "V", "V", "V", "V", "V", "Al", "Al", "Al", "Al", "Al", "Al", "Ru", "Ru", "Ru", "Ru", "Ru", "Ru", "Al", "Al", "Al", "Al", "Al", "Al", "Ru", "Ru", "Ru", "Ru", "Ru", "Ru", "Al", "Al", "Al", "Al", "Al", "Al", "Ru", "Ru", "Ru", "Ru", "Ru", "Ru", "Al", "Al", "Al", "Al", "Al", "Al", "Ru", "Ru", "Ru", "Ru", "Ru", "Ru"], "positions_angstrom": [[-11.934, 1.723, 5.5], [-13.425, 4.307, 5.5], [-8.95, 1.723, 5.5], [-10.442, 4.307, 5.5], [-5.967, 1.723, 5.5], [-7.458, 4.307, 5.5], [-2.983, 1.723, 5.5], [-4.475, 4.307, 5.5], [0.0, 1.723, 5.5], [-1.492, 4.307, 5.5], [-10.442, 0.862, 5.5], [-11.934, 3.446, 5.5], [-7.458, 0.862, 5.5], [-8.95, 3.446, 5.5], [-4.475, 0.862, 5.5], [-5.967, 3.446, 5.5], [-1.492, 0.862, 5.5], [-2.983, 3.446, 5.5], [-13.425, 0.862, 5.5], [-14.917, 3.446, 5.5], [-11.934, 0.0, 7.028], [-13.426, 2.584, 7.028], [-8.95, 0.0, 7.028], [-10.442, 2.584, 7.028], [-5.967, 0.0, 7.028], [-7.459, 2.584, 7.028], [-2.984, 0.0, 7.028], [-4.475, 2.584, 7.028], [-0.0, 0.0, 7.028], [-1.492, 2.584, 7.028], [-11.934, 1.722, 8.507], [-13.425, 4.306, 8.507], [-8.95, 1.722, 8.507], [-10.442, 4.306, 8.507], [-5.967, 1.722, 8.507], [-7.459, 4.306, 8.507], [-2.983, 1.722, 8.507], [-4.475, 4.306, 8.507], [0.0, 1.722, 8.507], [-1.492, 4.306, 8.507], [-10.442, 0.861, 8.507], [-11.934, 3.445, 8.507], [-7.459, 0.861, 8.507], [-8.95, 3.445, 8.507], [-4.475, 0.861, 8.507], [-5.967, 3.445, 8.507], [-1.492, 0.861, 8.507], [-2.983, 3.445, 8.507], [-13.425, 0.861, 8.507], [0.0, 3.445, 8.507], [-11.93, 0.013, 10.012], [-13.424, 2.587, 10.009], [-8.949, 0.017, 10.01], [-10.443, 2.593, 10.01], [-5.971, -0.003, 9.998], [-7.457, 2.591, 10.0], [-2.983, -0.006, 10.007], [-4.476, 2.571, 10.008], [-0.003, 0.002, 10.006], [-1.496, 2.576, 10.012], [-11.933, 1.734, 11.552], [-13.435, 4.314, 11.527], [-8.951, 1.75, 11.536], [-10.438, 4.339, 11.546], [-5.971, 1.716, 11.528], [-7.451, 4.322, 11.538], [-2.986, 1.706, 11.585], [-4.475, 4.284, 11.526], [-0.0, 1.723, 11.528], [-1.497, 4.302, 11.518], [-10.442, 0.886, 11.588], [-11.932, 3.458, 11.52], [-7.454, 0.879, 11.53], [-8.952, 3.476, 11.535], [-4.476, 0.842, 11.526], [-5.974, 3.44, 11.537], [-1.496, 0.858, 11.547], [-2.989, 3.422, 11.541], [-13.429, 0.872, 11.528], [0.004, 3.446, 11.531], [-11.997, 5.133, 12.919], [-13.413, 2.593, 12.959], [-8.901, 5.2, 12.986], [-10.466, 2.675, 12.961], [-5.926, 5.165, 12.937], [-7.483, 2.602, 12.946], [-2.978, 5.089, 12.956], [-4.521, 2.56, 12.981], [-0.023, 5.179, 12.946], [-1.439, 2.62, 12.916], [-6.721, 3.937, 15.224], [-4.252, 5.823, 15.203], [-9.161, 7.228, 15.218], [-14.161, 3.926, 15.198], [-11.691, 5.647, 15.376], [-16.654, 7.409, 15.383], [-6.71, 6.521, 14.976], [-4.123, 3.268, 15.085], [-9.316, 4.62, 15.107], [-14.172, 6.51, 15.006], [-11.71, 3.022, 14.994], [-16.614, 4.852, 14.992], [-7.939, 5.656, 17.243], [-5.487, 7.404, 17.24], [-10.491, 3.913, 17.315], [-15.424, 5.686, 17.268], [-12.922, 7.372, 17.264], [-17.857, 3.978, 17.305], [-5.465, 4.818, 17.23], [-17.925, 6.546, 17.252], [-7.96, 3.074, 17.232], [-12.962, 4.792, 17.273], [-10.424, 6.515, 17.255], [-15.382, 3.098, 17.271], [-6.715, 3.95, 19.336], [-4.229, 5.672, 19.336], [-9.201, 7.395, 19.336], [-14.174, 3.95, 19.336], [-11.687, 5.672, 19.336], [-16.66, 7.395, 19.336], [-6.715, 6.534, 19.336], [-4.229, 3.088, 19.336], [-9.201, 4.811, 19.336], [-14.174, 6.534, 19.336], [-11.687, 3.088, 19.336], [-16.66, 4.811, 19.336], [-7.958, 5.672, 21.441], [-5.472, 7.395, 21.441], [-10.444, 3.95, 21.441], [-15.417, 5.672, 21.441], [-12.93, 7.395, 21.441], [-17.903, 3.95, 21.441], [-5.472, 4.811, 21.441], [-17.903, 6.534, 21.441], [-7.958, 3.089, 21.441], [-12.93, 4.811, 21.441], [-10.444, 6.534, 21.441], [-15.417, 3.089, 21.441]]}, "run_times": ["search of a film's placings with PET-MAD (138 atoms): 71 s on 16 vCPUs (AMD EPYC).", "r²SCAN+rVV10 relaxation of a slab, 5 runs (48 to 138 atoms): 28 to 211 s each on 16 vCPUs (AMD EPYC, Intel Xeon)."]}